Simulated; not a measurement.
{"formula": "Tl3AuO6", "space_group": "P-1", "property": "band gap", "method": {"name": "HSE06, without phonons or spin–orbit coupling, but for the values that name the coupling", "program": "dft", "known_error": "In our one test on a compound with trivalent Cu, Ag or Au, the mixed-valent AgO, HSE06's gap was a few tenths of an eV narrower than the measured one, though it often overstates other metals' gaps between d levels."}, "notes": ["The change that spin–orbit coupling makes to the gap is from HSE06 made self-consistent with it.", "Coordinates of k are in the reciprocal axes of the conventional cell."], "caution": "The crystal's structure or ground state is in some doubt; see the notes after the results.", "structure": {"cell": {"a": 3.526, "b": 5.57, "c": 7.13, "alpha": 89.91, "beta": 101.6, "gamma": 90.67}, "sites": [["Tl", "1a", 0, 0, 0], ["Tl", "2i", 0.3749, 0.475, 0.7321], ["Au", "1b", 0, 0, 0.5], ["O", "2i", 0.1127, 0.8083, 0.282], ["O", "2i", 0.186, 0.3152, 0.4161], ["O", "2i", 0.4752, 0.7451, 0.9582]], "relaxed_in": "r²SCAN", "starting_structure": "a calculated one, made by putting other elements into a structure from the Materials Project or the Crystallography Open Database and relaxing it with the learned potential PET-OMat"}, "values": {"band_gap_eV": 0.51, "gap_type": "indirect", "valence_top_at": "zone-boundary point k = (0.5, 0, 0)", "conduction_bottom_at": "Γ", "least_direct_gap_eV": 0.83, "least_direct_gap_at": "Γ", "band_gap_with_spin_orbit_eV": 0.51, "least_direct_gap_with_spin_orbit_eV": 0.82}, "ground_state": {"method": "r²SCAN", "program": "dft", "energy_above_hull_meV_per_atom": 24, "band_gap_eV": 0.0, "band_gap_with_spin_orbit_eV": 0.0, "magnetic_order": "none"}, "notes_on_the_results": {"notes": ["The structure was relaxed as a metal's, since r²SCAN leaves it no gap.", "In hindsight, the test on AgO probably shows no error of HSE06's.", "The remaining notes are on the crystal's structure and ground state.", "The ground state's bands, in r²SCAN, touch or overlap only slightly, and that functional can close a real gap."]}, "run_times": {"this_property": ["HSE06 single point with band energies, 4 runs (10 atoms): from 11 s (72 k-points, bands at 7 k-points) to 16 s (108 k-points, bands at 7 k-points) on 16 vCPUs (AMD EPYC), summing to 52 s.", "HSE06+SOC single point (10 atoms, 72 k-points): 3.6 min on 16 vCPUs (Intel Xeon).", "HSE06+SOC single point with band energies (10 atoms, 72 k-points, bands at 7 k-points): 98 s on 16 vCPUs (AMD EPYC).", "Together these used 98 vCPU-minutes."]}}